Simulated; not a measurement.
{"formula": "K2ThTe3O12", "space_group": "Pnma", "property": "refractive index and optical absorption", "method": {"name": "r²SCAN by independent particles, moved to HSE06's gap, without excitons, local fields, phonons or spin–orbit coupling", "program": "dft", "known_error": "In our tests on 54 crystals with direct gaps over 1.2 eV, it missed the refractive index measured below the gap by 3% on average, while Abbe numbers were about a quarter too high, and absorption near the edge was often only half the measured."}, "notes": ["If p, d or f levels of Te form a band edge, spin–orbit coupling mixes them, which can brighten a weak or forbidden transition, though not one that parity forbids, and can shrink the spread between polarisations.", "The onsets share the error of HSE06's gap. In our tests on 150 semiconductors to which it gave 1 to 4 eV, HSE06 missed the measured gap by 0.3 eV on average, and was up to about 1 eV too narrow in ionic ones.", "The remaining notes are on the crystal's structure and ground state.", "The gap in r²SCAN is typically 20 to 30% too narrow, by our tests."], "values": {"refractive_index_at_long_wavelengths": 1.85, "electronic_permittivity": 3.44, "refractive_index_at_589_nm": 1.89, "refractive_index_at_589_nm_by_polarisation": {"along a": 1.92, "along b": 1.87, "along c": 1.89}, "birefringence_at_long_wavelengths": 0.045, "birefringence_at_589_nm": 0.047, "abbe_number": 32, "onset_of_direct_absorption_at_1_per_μm_eV": 4.02, "onset_above_band_gap_eV": 0.36, "onset_of_direct_absorption_at_10_per_μm_eV": 4.93, "direct_absorption_at_589_nm_per_μm": 0, "efficiency_of_an_ideal_solar_cell_0.5_μm_thick_by_direct_absorption_percent": 0.0}, "structure": {"cell": {"a": 11.541, "b": 7.353, "c": 12.456}, "sites": [["K", "4c", 0.0466, 0.25, 0.0802], ["K", "4c", 0.4393, 0.25, 0.1069], ["Th", "4c", 0.4884, 0.25, 0.7363], ["Te", "4c", 0.1989, 0.25, 0.5764], ["Te", "8d", 0.2446, 0.5031, 0.8313], ["O", "4c", 0.0373, 0.25, 0.5789], ["O", "4c", 0.3014, 0.25, 0.8485], ["O", "4c", 0.3078, 0.25, 0.3033], ["O", "4c", 0.3583, 0.25, 0.5925], ["O", "8d", 0.0975, 0.0539, 0.8836], ["O", "8d", 0.1094, 0.0351, 0.2692], ["O", "8d", 0.1735, 0.0642, 0.6915], ["O", "8d", 0.1953, 0.0526, 0.4737]], "relaxed_in": "r²SCAN", "starting_structure": "a measured one from the Crystallography Open Database"}, "ground_state": {"method": "r²SCAN", "program": "dft", "energy_above_hull_meV_per_atom": 0, "magnetic_order": "none"}, "notes_on_the_results": {"notes": ["Every transition is moved up by 1.05 eV, which makes the least direct gap 3.67 eV, as in HSE06. That is also its band gap.", "The transition across r²SCAN's least direct gap, at Γ, is forbidden or nearly so: its Kane energy 2|p|²/m is under 0.01 eV. The first transition at that point whose mean Kane energy is 1 eV or more lies 1.37 eV higher.", "Direct absorption that is under 1 per μm, but can still matter in a thick piece, begins at the least direct gap of 3.67 eV.", "Some polarisation reaches 1 per μm at 3.96 eV, and at 4.36 eV all of them do, a spread of 0.40 eV. By axis, it is first reached at 4.36 eV along a, 3.96 eV along b and 4.04 eV along c.", "Up to 11 eV, the mean ε₂, smoothed by 0.1 eV, has peaks of 2.0 at 6.3 eV, 1.8 at 8.0 eV and 5.1 at 10.2 eV."]}, "run_times": {"this_property": ["HSE06 single point with band energies (72 atoms, 4 k-points, bands at 6 k-points): 96 s on 32 vCPUs (Intel Xeon).", "r²SCAN single point with independent-particle optics (72 atoms, 16 k-points, 569 bands, k·p interpolation between the k-points): 3.5 min on 16 vCPUs (Intel Xeon).", "r²SCAN single point with independent-particle optics (72 atoms, 16 k-points, 1 k-point for the optics, 162 empty bands): 69 s on 16 vCPUs (Intel Xeon).", "Together these used 2.1 vCPU-hours."]}}